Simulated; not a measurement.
{"material": "amorphous In₆₈Al₂₀Si₆Sn₆ oxide", "nominal_atomic_percent": {"Al": 7.81, "In": 26.56, "O": 60.94, "Si": 2.34, "Sn": 2.34}, "how_its_cells_were_made": "The learned potential PET-MAD-S 1.6 cooled 6 melts of about 99 atoms (starting temperature 3200 to 3500 K) at 69 to 78 K/ps, with its pressure corrected to DFT's, to 45% of their starting temperature, and then to 300 K in a few ps. VASP, in r²SCAN+rVV10 without spin, then relaxed each glass's atoms and volume at 0 K. Springs kept the hot anions from pairing. So fast a quench leaves more disorder than a real glass has, and the composition may really crystallise or unmix.", "cell": "Number 5 of 6. One cell's values scatter about the glass's.", "atoms_in_the_cell": {"Al": 8, "In": 26, "O": 61, "Si": 2, "Sn": 3}, "structure": {"method": "A learned potential's quench, last relaxed in r²SCAN+rVV10 by our DFT code.", "cubic_cell_side_angstrom": 10.889, "positions_angstrom": {"Al": [[5.8, 0.25, 0.76], [6.92, 2.57, 6.58], [0.86, 8.65, 0.77], [2.74, 3.36, 2.62], [6.54, 4.42, 3.65], [1.3, 10.06, 7.58], [6.31, 4.32, 8.64], [2.31, 7.96, 9.32]], "In": [[10.86, 4.81, 9.8], [9.73, 3.97, 5.13], [2.74, 5.39, 0.13], [4.23, 0.78, 7.76], [7.92, 2.19, 10.36], [9.42, 9.79, 8.92], [3.33, 6.25, 4.41], [8.32, 5.0, 0.98], [3.68, 8.85, 6.09], [3.63, 9.65, 2.72], [5.57, 8.67, 9.57], [5.57, 0.98, 4.16], [2.64, 0.29, 10.58], [9.62, 0.69, 5.89], [3.6, 5.84, 7.93], [0.54, 9.11, 4.13], [6.36, 6.08, 6.01], [1.37, 3.55, 7.11], [8.5, 6.89, 8.61], [1.85, 1.34, 4.64], [8.6, 0.07, 2.79], [0.39, 7.16, 6.46], [0.3, 5.93, 2.64], [8.29, 8.55, 0.8], [4.29, 3.44, 5.57], [6.78, 9.79, 6.08]], "O": [[9.32, 0.93, 9.62], [2.82, 4.88, 6.21], [1.92, 4.97, 9.07], [6.35, 2.9, 4.59], [10.36, 0.04, 4.03], [10.12, 4.12, 3.05], [7.91, 5.2, 4.64], [2.11, 7.76, 4.97], [7.0, 4.4, 10.34], [10.75, 5.08, 6.63], [2.16, 9.83, 1.14], [2.9, 2.18, 6.49], [4.53, 6.96, 6.31], [6.0, 1.92, 0.18], [4.67, 5.73, 1.07], [4.92, 0.33, 2.27], [9.06, 1.71, 1.72], [0.84, 4.64, 0.88], [7.52, 0.23, 4.55], [10.19, 9.17, 0.05], [5.3, 9.57, 7.64], [6.59, 6.45, 2.85], [5.71, 1.24, 6.41], [5.84, 4.09, 6.84], [4.21, 7.66, 2.71], [8.46, 10.43, 7.17], [3.46, 3.46, 1.02], [7.46, 7.8, 5.54], [10.13, 7.91, 8.1], [2.11, 7.5, 7.65], [1.59, 7.26, 10.76], [1.8, 9.62, 9.25], [10.87, 3.01, 8.63], [7.12, 2.72, 8.41], [8.49, 8.89, 2.86], [0.74, 1.54, 10.74], [0.75, 7.95, 2.37], [9.34, 6.08, 10.26], [0.32, 9.43, 6.26], [6.72, 3.93, 1.99], [7.43, 10.54, 0.93], [9.14, 6.55, 2.0], [10.29, 7.06, 4.52], [9.52, 3.51, 0.07], [4.98, 9.81, 4.73], [6.84, 5.97, 8.07], [3.31, 1.65, 9.3], [2.26, 10.35, 4.04], [0.29, 2.33, 5.6], [1.41, 2.22, 2.62], [5.05, 5.09, 4.37], [6.18, 7.88, 0.72], [2.78, 10.51, 6.82], [0.29, 0.5, 8.12], [8.6, 2.53, 6.09], [3.65, 2.41, 3.84], [3.97, 7.33, 9.48], [4.73, 10.28, 10.57], [7.7, 8.62, 9.55], [4.66, 4.48, 9.36], [2.24, 5.0, 3.15]], "Si": [[5.42, 6.98, 1.84], [10.81, 1.55, 9.33]], "Sn": [[5.33, 3.81, 0.44], [8.36, 7.16, 3.83], [10.73, 2.73, 1.55]]}}, "density": {"method": "The volume that VASP's r²SCAN+rVV10 gave after the learned potential's quench.", "known_error": "It was 4% from the measured density (root mean square) in 45 oxide glasses and dense films.", "g_per_cm3": 5.9}, "thermal_conductivity": {"method": "Calculated by the harmonic theory of Allen and Feldman, in r²SCAN+rVV10 without spin, by our plane-wave PAW DFT code. That relaxed the cell's atoms again at its volume, to 0.003 eV/Å, and found its force constants by perturbation theory, at 500 eV and Γ. They were interpolated to 4×4×4 wavevectors, with the long-ranged forces of the Born charges. A mode's diffusivity sums its couplings to the others by the heat flux, and we gave that sum's delta function a Gaussian's standard deviation of 1.1 meV, which is four spacings of the lower half of the modes. The modes have Bose–Einstein statistics, and the structure is frozen at every temperature. Anharmonicity, the long free paths of sound waves, any electrons' heat and a film's interfaces are left out.", "known_error": "It usually reads low, and it failed its check on films. For about 55 bulk oxide glasses at room temperature, it gave a median 0.8 of the measured value, and 0.65 to 1.1 for eight in ten. About a quarter of those were measured as diffusivities, which we multiplied by our own heat capacities. For 19 oxide and nitride films the median was 0.8 too, but that range was 0.5 to 1.6, and it predicted the changes between one laboratory's films no better than assuming none. In–Zn and In–Ga–Zn oxides read 0.45 to 0.75, and no oxide of Hf or Zr could be checked. Other temperatures are nearly unchecked, and the cold values can be much lower still, as Si₃N₄'s was at 100 K.", "at_300_k_w_per_m_k": 0.72, "along_x_y_and_z_at_300_k_w_per_m_k": [0.705, 0.727, 0.728], "by_temperature_w_per_m_k": {"100 K": 0.411, "150 K": 0.537, "200 K": 0.622, "250 K": 0.68, "300 K": 0.72, "400 K": 0.769, "500 K": 0.796, "600 K": 0.813}}, "dielectric_response": {"method": "Perturbation theory in r²SCAN+rVV10 by our DFT code, on a shifted 2×2×2 mesh, with the ions' part from the harmonic modes at Γ. One soft mode can dominate that part in a cell.", "known_error": "These weren't themselves checked against measurements. In 356 oxide cells both constants were a median 2% above those of a method in VASP, whose static constant erred by about 25% against measured oxides. That one was 1.6 to 1.8 times too high for five of nine films with much La or Zr, and only 0.4 to 0.6 of the four highest measured constants, those of Nb₂O₅, SrTa₂O₆, LaLuO₃ and a bismuth borate.", "electronic_dielectric_constant": 3.93, "static_dielectric_constant": 16.9, "mean_born_charges_e": {"Al": 2.78, "In": 3.23, "O": -2.05, "Si": 3.33, "Sn": 4.05}}, "run_times": ["r²SCAN+rVV10 relaxation, perturbation theory with a field and Allen–Feldman sums in our DFT code (100 atoms): 578 s on 16 vCPUs (AMD EPYC)."]}